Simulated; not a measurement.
{"material": "WRh₃ on Ge(110)", "family": "metallic compounds on silicon and germanium", "design": {"semiconductor": "Ge", "face": "(110)", "contact": "WRh3"}, "name": "WRh₃ on Ge(110)", "semiconductor": "Ge", "semiconductor_face": "(110)", "contact": "WRh3", "contact_structure": "relaxed from COD 1523678", "contact_space_group": "P6_3/mmc", "spin": "none, so any magnetic order is left out", "terminating_element": null, "segregated_element": null, "method": "Periodic cells of alternating semiconductor and contact, each with two interfaces and its own orientation of the contact, which takes the strain. The learned potential PET-MAD chose each cell's endings and arrangement. Our DFT code then relaxed all but the semiconductor's middle in r²SCAN (PAW, 480 eV). A barrier joins r²SCAN's Fermi level to the bulk's HSE06 band edges through the electrostatic potential in that middle, with spin–orbit coupling in the valence edge. It and the interface energy are means of the cell's two interfaces. The interface energy is against the bulk semiconductor and the strained contact, whose strain energy is the learned potential's, at the chemical potentials given, which are in the middle of any range that is left free, and against the pure element for any added atoms. That with no reservoir has each cell at the potentials that favour it least, of those that the two crystals allow. A relaxation has settled once its forces are under 0.12 eV/Å and the next step promises under 0.03 eV, or once they are under 0.35 eV/Å and two steps have gained under 0.03 eV.", "check_against_measurements": {"summary": "This method failed its comparison with measurements on such contacts. Against published barriers of 12 compound contacts on Si and Ge, half of them sputtered nitrides and most with one reading, it was 0.30 eV off (root mean square). The difference between two contacts was 0.36 eV off, which is worse than the 0.26 eV of predicting none, and had the right sign in only 7 of 18 pairs that differ by 0.2 eV or more. Three of the nitrides, including the worst miss, had an amorphous layer at the interface, which the calculation lacks, but it fails without them too. SiGe and interface energies are unchecked. So these values are this method's, and aren't known to be a real contact's.", "properties": {}}, "known_limit": "In the comparison with measurements, six of the seven contacts on Ge whose electron barriers were calculated under 0.35 eV measure 0.49 to 0.60 eV. So a low calculated electron barrier on Ge, or a high one for holes, is probably not a real contact's.", "notes": ["every interface is clean and at 0 K; the search lets the outer 3 to 4 Å of each crystal mix, which for a reactive metal can take up most or all of the contact, as that may be only 11 Å thick", "the search is short and can miss the lowest arrangement, and the barriers have no image lowering or band bending", "the k-mesh is shifted to leave out the zone's centre, so states at a band's very edge aren't sampled; a negative barrier means that the Fermi level lies in the band, and its size is rough", "VASP supplied the band edges' small steps from the k-mesh to the true extrema, and the spin–orbit shift"], "caution": "Some of these results are doubtful; see the notes after them.", "electron_barrier_eV": 0.67, "hole_barrier_eV": -0.02, "hse06_band_gap_eV": 0.65, "interface_energy_J_per_m2": -0.2, "interface_energy_with_no_reservoir_J_per_m2": 0.15, "values_are": "means over the cells", "cells_without_a_result": 0, "barrier_standard_error_eV": 0.1, "barrier_standard_error_is": "from the 0.14 eV by which such a contact's cells usually scatter", "chemical_potentials_against_the_elements_eV": {"Ge": 0.0, "W": -0.56, "Rh": -0.19}, "cells": [{"contact_face": "(10-10)", "contact_strains_percent": [1.5, -5.4], "area_angstrom2": 91.1, "formula": "Ge111Rh70W16", "electron_barrier_eV": 0.65, "hole_barrier_eV": -0.0, "interface_energy_J_per_m2": -0.21, "rough_electron_barriers_at_the_semiconductors_upper_and_lower_faces_from_the_field_in_its_middle_eV": [0.6, 0.71], "depth_of_the_deepest_atom_whose_bonding_differs_from_the_bulks_angstrom": 4.2, "k_mesh": [4, 2, 1], "largest_force_eV_per_angstrom": 0.088, "relaxation_settled": true, "thickest_mixed_layer_angstrom": 4.7, "contact_atoms": 86, "contact_atoms_over_3.6_angstrom_from_the_semiconductors": 36, "structure_from_the_learned_potential": {"lattice_angstrom": [[4.013, 5.676, 0.0], [-12.04, 5.676, 0.0], [4.742, -0.874, 39.462]], "species": ["Rh", "Rh", "W", "Rh", "W", "W", "Rh", "W", "Rh", "Rh", "Rh", "Rh", "Rh", "Rh", "Rh", "Rh", "Ge", "Ge", "Ge", "Rh", "Rh", "Rh", "Rh", "Ge", "Ge", "Ge", "Ge", "Rh", "Ge", "Rh", "Rh", "Rh", "Ge", "Ge", "Rh", "Ge", "Ge", "Ge", "Rh", "Ge", "Ge", "Ge", "Rh", "Ge", "Rh", "Rh", "Ge", "Ge", "Ge", "Ge", "Ge", "Ge", "Ge", "Ge", "Ge", "Ge", "Ge", "Ge", "Ge", "Ge", "Ge", "Ge", "Ge", "Ge", "Ge", "Ge", "Ge", "Ge", "Ge", "Ge", "Ge", "Ge", "Ge", "Ge", "Ge", "Ge", "Ge", "Ge", "Ge", "Ge", "Ge", "Ge", "Ge", "Ge", "Ge", "Ge", "Ge", "Ge", "Ge", "Ge", "Ge", "Ge", "Ge", "Ge", "Ge", "Ge", "Ge", "Ge", "Ge", "Ge", "Ge", "Ge", "Ge", "Ge", "Ge", "Ge", "Ge", "Ge", "Ge", "Ge", "Ge", "Ge", "Ge", "Ge", "Ge", "Ge", "Ge", "Ge", "Ge", "Ge", "Ge", "Ge", "Ge", "Ge", "Ge", "Ge", "Ge", "Ge", "Rh", "Ge", "Rh", "Ge", "Ge", "Rh", "Ge", "Ge", "Ge", "Ge", "Ge", "Ge", "Ge", "Rh", "Rh", "Rh", "Rh", "Rh", "Rh", "Ge", "Ge", "Rh", "Rh", "Rh", "Rh", "Rh", "Rh", "Rh", "Rh", "W", "W", "Rh", "Rh", "Rh", "W", "Rh", "W", "Rh", "Rh", "Rh", "Rh", "W", "W", "W", "W", "Rh", "Rh", "Rh", "Rh", "Rh", "Rh", "Rh", "Rh", "Rh", "Rh", "Rh", "Rh", "Rh", "Rh", "Rh", "Rh", "W", "W", "W", "W", "Rh", "Rh", "Rh", "Rh"], "cartesian_positions_angstrom": [[-5.842, 9.857, -18.408], [-4.85, 5.69, -18.26], [-7.304, 4.932, -18.331], [1.159, 2.763, -18.183], [-2.273, 6.346, -18.214], [-8.33, 9.141, -18.226], [0.199, 7.018, -18.089], [-1.282, 2.033, -18.065], [-3.056, 3.85, -17.371], [-9.079, 6.597, -17.413], [-5.617, 3.207, -17.337], [1.976, 5.153, -17.279], [-11.552, 5.876, -17.275], [-4.076, 8.157, -17.328], [-0.57, 4.602, -17.243], [-6.639, 7.489, -17.217], [-3.866, 6.036, -16.024], [-5.702, 9.734, -16.037], [-9.587, 8.407, -15.833], [-7.474, 4.991, -15.832], [-2.577, 1.533, -15.66], [0.073, 2.412, -15.622], [-1.518, 6.732, -15.477], [-4.198, 3.255, -15.316], [3.433, 5.798, -15.015], [-6.43, 6.966, -14.84], [-1.036, 4.37, -14.743], [-10.133, 6.057, -14.651], [-2.727, 8.761, -14.644], [-7.56, 9.104, -14.57], [1.473, 4.55, -14.299], [-5.117, 5.158, -14.113], [0.38, 6.668, -13.499], [-2.892, 5.995, -13.405], [-2.852, 3.522, -13.277], [0.664, 2.097, -13.114], [-8.35, 7.084, -13.084], [-5.789, 9.613, -12.941], [-7.464, 4.419, -12.635], [2.066, 4.254, -12.006], [-4.807, 4.146, -11.87], [-2.776, 7.917, -11.812], [-10.115, 5.988, -11.726], [-1.149, 3.113, -11.68], [-7.749, 9.056, -11.627], [-0.186, 7.429, -11.298], [0.085, 5.081, -10.513], [-7.934, 5.353, -10.32], [-7.933, 11.147, -10.231], [-9.225, 7.65, -10.201], [-6.385, 7.392, -10.185], [-1.922, 1.386, -10.129], [-4.338, 5.748, -10.019], [-2.061, 6.788, -9.759], [0.017, 4.249, -8.119], [-8.095, 4.244, -8.086], [-2.014, 2.796, -8.072], [-4.082, 4.238, -8.035], [-7.993, 10.029, -8.008], [-6.088, 8.511, -8.012], [2.079, 2.882, -8.016], [-2.08, 8.499, -7.988], [-6.02, 7.095, -6.02], [-2.007, 7.095, -6.02], [-10.033, 7.095, -6.02], [-2.007, 1.419, -6.02], [-8.027, 5.676, -6.02], [-4.013, 5.676, -6.02], [0.0, 0.0, -6.02], [0.0, 5.676, -6.02], [-8.027, 4.257, -4.013], [-4.013, 4.257, -4.013], [-8.027, 9.932, -4.013], [0.0, 4.257, -4.013], [-6.02, 8.514, -4.013], [-6.02, 2.838, -4.013], [2.007, 2.838, -4.013], [-2.007, 2.838, -4.013], [-6.02, 7.095, -2.007], [-2.007, 7.095, -2.007], [-10.033, 7.095, -2.007], [-2.007, 1.419, -2.007], [-8.027, 5.676, -2.007], [-4.013, 5.676, -2.007], [0.0, 0.0, -2.007], [0.0, 5.676, -2.007], [-8.027, 4.257, 0.0], [-4.013, 4.257, 0.0], [-8.027, 9.932, 0.0], [0.0, 4.257, 0.0], [-6.02, 8.514, 0.0], [-6.02, 2.838, 0.0], [2.007, 2.838, 0.0], [-2.007, 2.838, 0.0], [-6.02, 7.095, 2.007], [-2.007, 7.095, 2.007], [-10.033, 7.095, 2.007], [-2.007, 1.419, 2.007], [-8.027, 5.676, 2.007], [-4.013, 5.676, 2.007], [0.0, 0.0, 2.007], [0.0, 5.676, 2.007], [-8.027, 4.257, 4.013], [-4.013, 4.257, 4.013], [-8.027, 9.932, 4.013], [0.0, 4.257, 4.013], [-6.02, 8.514, 4.013], [-6.02, 2.838, 4.013], [2.007, 2.838, 4.013], [-2.007, 2.838, 4.013], [-6.02, 7.095, 6.02], [-2.007, 7.095, 6.02], [-10.033, 7.095, 6.02], [-2.007, 1.419, 6.02], [-8.027, 5.676, 6.02], [-4.013, 5.676, 6.02], [0.0, 0.0, 6.02], [0.0, 5.676, 6.02], [-8.058, 9.743, 7.871], [-4.092, 4.213, 7.96], [1.888, 2.811, 7.97], [-0.039, 4.306, 8.025], [-5.93, 8.444, 8.073], [-7.999, 4.292, 8.107], [-2.03, 2.826, 8.029], [-2.059, 8.397, 8.227], [3.881, 5.663, 9.721], [-0.236, 5.884, 9.936], [0.57, 2.271, 10.006], [-3.227, 5.191, 10.056], [-6.935, 9.065, 10.193], [-9.005, 7.812, 10.259], [-8.31, 5.423, 10.387], [-2.086, 7.32, 10.447], [-2.175, 2.893, 10.528], [2.33, 5.548, 11.654], [-6.142, 7.28, 11.688], [-3.741, 8.548, 11.735], [-4.95, 3.611, 11.782], [-0.061, 4.296, 11.881], [-10.905, 6.501, 11.978], [0.461, 7.193, 12.019], [-4.139, 5.922, 12.227], [-5.491, 10.185, 12.341], [2.003, 3.074, 12.429], [-6.829, 5.096, 12.401], [-0.914, 2.143, 12.501], [-7.71, 9.31, 12.67], [-1.77, 6.444, 12.747], [-4.836, 7.944, 13.99], [1.202, 5.124, 14.035], [-3.808, 3.649, 13.996], [-7.352, 7.272, 14.074], [3.719, 5.753, 14.089], [-1.328, 4.411, 14.051], [-2.322, 8.644, 14.063], [-9.822, 6.525, 14.163], [-8.09, 4.746, 14.824], [-2.076, 1.898, 14.863], [-5.576, 5.465, 14.83], [0.436, 2.621, 14.887], [-0.545, 6.884, 14.893], [-9.126, 8.994, 15.008], [-6.547, 9.707, 14.967], [-3.144, 6.15, 14.948], [2.443, 5.456, 16.501], [-2.574, 4.021, 16.443], [-3.607, 8.312, 16.446], [-8.591, 6.866, 16.532], [-11.093, 6.169, 16.459], [-0.057, 4.74, 16.397], [-5.076, 3.337, 16.373], [-6.098, 7.577, 16.425], [-0.822, 2.238, 17.278], [-1.829, 6.511, 17.243], [-6.837, 5.09, 17.255], [-7.835, 9.349, 17.334], [1.69, 2.975, 17.325], [0.678, 7.227, 17.292], [-4.333, 5.837, 17.275], [-5.332, 10.089, 17.36], [3.699, 5.8, 18.918], [-1.309, 4.372, 18.81], [-2.349, 8.639, 18.785], [-7.345, 7.214, 18.879], [-9.85, 6.538, 18.95], [1.202, 5.094, 18.877], [-3.833, 3.704, 18.79], [-4.837, 7.962, 18.913], [0.423, 2.611, 19.801], [-0.572, 6.866, 19.686], [-5.587, 5.477, 19.695], [-6.583, 9.723, 19.801], [-9.074, 8.996, 19.743], [-2.091, 1.913, 19.674], [-3.061, 6.173, 19.659], [-8.081, 4.754, 19.768]]}, "structure_relaxed_in_r2scan": {"lattice_angstrom": [[4.013, 5.676, 0.0], [-12.04, 5.676, 0.0], [4.734, -0.886, 39.436]], "species": ["Rh", "Rh", "W", "Rh", "W", "W", "Rh", "W", "Rh", "Rh", "Rh", "Rh", "Rh", "Rh", "Rh", "Rh", "Ge", "Ge", "Ge", "Rh", "Rh", "Rh", "Rh", "Ge", "Ge", "Ge", "Ge", "Rh", "Ge", "Rh", "Rh", "Rh", "Ge", "Ge", "Rh", "Ge", "Ge", "Ge", "Rh", "Ge", "Ge", "Ge", "Rh", "Ge", "Rh", "Rh", "Ge", "Ge", "Ge", "Ge", "Ge", "Ge", "Ge", "Ge", "Ge", "Ge", "Ge", "Ge", "Ge", "Ge", "Ge", "Ge", "Ge", "Ge", "Ge", "Ge", "Ge", "Ge", "Ge", "Ge", "Ge", "Ge", "Ge", "Ge", "Ge", "Ge", "Ge", "Ge", "Ge", "Ge", "Ge", "Ge", "Ge", "Ge", "Ge", "Ge", "Ge", "Ge", "Ge", "Ge", "Ge", "Ge", "Ge", "Ge", "Ge", "Ge", "Ge", "Ge", "Ge", "Ge", "Ge", "Ge", "Ge", "Ge", "Ge", "Ge", "Ge", "Ge", "Ge", "Ge", "Ge", "Ge", "Ge", "Ge", "Ge", "Ge", "Ge", "Ge", "Ge", "Ge", "Ge", "Ge", "Ge", "Ge", "Ge", "Ge", "Ge", "Ge", "Rh", "Ge", "Rh", "Ge", "Ge", "Rh", "Ge", "Ge", "Ge", "Ge", "Ge", "Ge", "Ge", "Rh", "Rh", "Rh", "Rh", "Rh", "Rh", "Ge", "Ge", "Rh", "Rh", "Rh", "Rh", "Rh", "Rh", "Rh", "Rh", "W", "W", "Rh", "Rh", "Rh", "W", "Rh", "W", "Rh", "Rh", "Rh", "Rh", "W", "W", "W", "W", "Rh", "Rh", "Rh", "Rh", "Rh", "Rh", "Rh", "Rh", "Rh", "Rh", "Rh", "Rh", "Rh", "Rh", "Rh", "Rh", "W", "W", "W", "W", "Rh", "Rh", "Rh", "Rh"], "cartesian_positions_angstrom": [[-5.816, 9.88, -18.392], [-4.868, 5.7, -18.238], [-7.281, 4.928, -18.319], [1.158, 2.787, -18.187], [-2.258, 6.35, -18.198], [-8.304, 9.17, -18.242], [0.224, 7.025, -18.113], [-1.268, 2.054, -18.05], [-3.046, 3.853, -17.358], [-9.044, 6.648, -17.42], [-5.607, 3.186, -17.314], [2.014, 5.116, -17.241], [-11.526, 5.915, -17.273], [-4.059, 8.162, -17.34], [-0.565, 4.635, -17.207], [-6.617, 7.531, -17.186], [-3.86, 6.056, -16.012], [-5.717, 9.723, -16.032], [-9.624, 8.409, -15.851], [-7.472, 4.994, -15.823], [-2.595, 1.534, -15.68], [0.062, 2.407, -15.615], [-1.506, 6.741, -15.455], [-4.174, 3.278, -15.308], [3.436, 5.773, -15.041], [-6.401, 6.973, -14.831], [-1.016, 4.383, -14.707], [-10.135, 6.042, -14.668], [-2.688, 8.774, -14.647], [-7.598, 9.071, -14.567], [1.505, 4.519, -14.288], [-5.116, 5.161, -14.096], [0.412, 6.66, -13.511], [-2.883, 6.0, -13.388], [-2.83, 3.53, -13.256], [0.716, 2.118, -13.091], [-8.317, 7.056, -13.051], [-5.79, 9.601, -13.006], [-7.482, 4.443, -12.639], [2.093, 4.222, -11.978], [-4.794, 4.138, -11.875], [-2.79, 7.946, -11.772], [-10.079, 5.937, -11.716], [-1.12, 3.106, -11.678], [-7.703, 9.043, -11.631], [-0.173, 7.395, -11.318], [0.114, 5.086, -10.471], [-7.984, 5.337, -10.314], [-7.962, 11.127, -10.24], [-9.246, 7.663, -10.202], [-6.431, 7.383, -10.19], [-1.904, 1.412, -10.114], [-4.382, 5.745, -10.004], [-2.063, 6.751, -9.754], [0.003, 4.251, -8.099], [-8.094, 4.223, -8.078], [-2.035, 2.811, -8.053], [-4.092, 4.244, -8.028], [-7.981, 10.033, -8.006], [-6.089, 8.494, -8.01], [2.077, 2.897, -8.001], [-2.072, 8.485, -7.998], [-6.02, 7.095, -6.02], [-2.007, 7.095, -6.02], [-10.033, 7.095, -6.02], [-2.007, 1.419, -6.02], [-8.027, 5.676, -6.02], [-4.013, 5.676, -6.02], [0.0, 0.0, -6.02], [0.0, 5.676, -6.02], [-8.027, 4.257, -4.013], [-4.013, 4.257, -4.013], [-8.027, 9.932, -4.013], [0.0, 4.257, -4.013], [-6.02, 8.514, -4.013], [-6.02, 2.838, -4.013], [2.007, 2.838, -4.013], [-2.007, 2.838, -4.013], [-6.02, 7.095, -2.007], [-2.007, 7.095, -2.007], [-10.033, 7.095, -2.007], [-2.007, 1.419, -2.007], [-8.027, 5.676, -2.007], [-4.013, 5.676, -2.007], [0.0, 0.0, -2.007], [0.0, 5.676, -2.007], [-8.027, 4.257, 0.0], [-4.013, 4.257, 0.0], [-8.027, 9.932, 0.0], [0.0, 4.257, 0.0], [-6.02, 8.514, 0.0], [-6.02, 2.838, 0.0], [2.007, 2.838, 0.0], [-2.007, 2.838, 0.0], [-6.02, 7.095, 2.007], [-2.007, 7.095, 2.007], [-10.033, 7.095, 2.007], [-2.007, 1.419, 2.007], [-8.027, 5.676, 2.007], [-4.013, 5.676, 2.007], [0.0, 0.0, 2.007], [0.0, 5.676, 2.007], [-8.027, 4.257, 4.013], [-4.013, 4.257, 4.013], [-8.027, 9.932, 4.013], [0.0, 4.257, 4.013], [-6.02, 8.514, 4.013], [-6.02, 2.838, 4.013], [2.007, 2.838, 4.013], [-2.007, 2.838, 4.013], [-6.02, 7.095, 6.02], [-2.007, 7.095, 6.02], [-10.033, 7.095, 6.02], [-2.007, 1.419, 6.02], [-8.027, 5.676, 6.02], [-4.013, 5.676, 6.02], [0.0, 0.0, 6.02], [0.0, 5.676, 6.02], [-8.059, 9.712, 7.868], [-4.12, 4.209, 7.968], [1.882, 2.785, 7.989], [-0.031, 4.308, 8.013], [-5.909, 8.411, 8.09], [-7.979, 4.27, 8.097], [-2.043, 2.852, 8.014], [-2.05, 8.362, 8.21], [3.884, 5.658, 9.706], [-0.25, 5.864, 9.949], [0.604, 2.231, 10.031], [-3.257, 5.18, 10.059], [-6.947, 9.099, 10.165], [-8.978, 7.788, 10.3], [-8.282, 5.403, 10.379], [-2.113, 7.289, 10.419], [-2.182, 2.89, 10.516], [2.359, 5.578, 11.687], [-6.115, 7.332, 11.741], [-3.702, 8.569, 11.726], [-4.974, 3.6, 11.808], [-0.046, 4.31, 11.886], [-10.889, 6.483, 12.019], [0.481, 7.207, 12.014], [-4.116, 5.9, 12.265], [-5.472, 10.17, 12.325], [2.023, 3.058, 12.437], [-6.83, 5.128, 12.422], [-0.9, 2.176, 12.52], [-7.7, 9.349, 12.692], [-1.756, 6.484, 12.74], [-4.84, 7.935, 13.964], [1.197, 5.134, 14.004], [-3.808, 3.645, 13.996], [-7.355, 7.302, 14.076], [3.72, 5.759, 14.074], [-1.328, 4.423, 14.058], [-2.321, 8.646, 14.043], [-9.82, 6.528, 14.172], [-8.089, 4.758, 14.819], [-2.074, 1.909, 14.866], [-5.588, 5.474, 14.841], [0.432, 2.632, 14.912], [-0.548, 6.879, 14.907], [-9.139, 9.01, 15.005], [-6.536, 9.71, 14.976], [-3.151, 6.167, 14.944], [2.438, 5.459, 16.489], [-2.577, 4.025, 16.428], [-3.605, 8.32, 16.438], [-8.584, 6.872, 16.511], [-11.087, 6.171, 16.438], [-0.058, 4.748, 16.372], [-5.077, 3.341, 16.341], [-6.096, 7.579, 16.403], [-0.823, 2.226, 17.274], [-1.83, 6.509, 17.248], [-6.836, 5.08, 17.274], [-7.834, 9.348, 17.332], [1.688, 2.996, 17.324], [0.668, 7.236, 17.298], [-4.334, 5.852, 17.265], [-5.341, 10.106, 17.363], [3.707, 5.794, 18.909], [-1.298, 4.369, 18.797], [-2.336, 8.64, 18.793], [-7.329, 7.212, 18.856], [-9.847, 6.561, 18.911], [1.204, 5.106, 18.883], [-3.822, 3.726, 18.779], [-4.83, 7.974, 18.9], [0.425, 2.613, 19.804], [-0.567, 6.875, 19.705], [-5.581, 5.477, 19.697], [-6.577, 9.728, 19.8], [-9.068, 8.993, 19.74], [-2.08, 1.918, 19.653], [-3.052, 6.171, 19.645], [-8.078, 4.776, 19.751]]}}, {"contact_face": "(10-11)", "contact_strains_percent": [3.8, -6.3], "area_angstrom2": 68.3, "formula": "Ge78Rh52W12", "electron_barrier_eV": 0.69, "hole_barrier_eV": -0.04, "interface_energy_J_per_m2": -0.2, "rough_electron_barriers_at_the_semiconductors_upper_and_lower_faces_from_the_field_in_its_middle_eV": [0.76, 0.61], "depth_of_the_deepest_atom_whose_bonding_differs_from_the_bulks_angstrom": 4.1, "k_mesh": [6, 2, 1], "largest_force_eV_per_angstrom": 0.152, "relaxation_settled": false, "thickest_mixed_layer_angstrom": 2.6, "contact_atoms": 64, "contact_atoms_over_3.6_angstrom_from_the_semiconductors": 30, "structure_from_the_learned_potential": {"lattice_angstrom": [[0.0, 5.676, 0.0], [-12.04, 0.0, 0.0], [3.102, -0.993, 38.49]], "species": ["Rh", "Rh", "Rh", "Rh", "W", "W", "Rh", "Rh", "Rh", "Rh", "Rh", "Rh", "Rh", "Rh", "Ge", "Ge", "Ge", "Ge", "Ge", "Ge", "Rh", "Rh", "Rh", "Rh", "Ge", "Ge", "Ge", "Ge", "Ge", "Ge", "Ge", "Ge", "Ge", "Ge", "Ge", "Ge", "Ge", "Ge", "Ge", "Ge", "Ge", "Ge", "Ge", "Ge", "Ge", "Ge", "Ge", "Ge", "Ge", "Ge", "Ge", "Ge", "Ge", "Ge", "Ge", "Ge", "Ge", "Ge", "Ge", "Ge", "Ge", "Ge", "Ge", "Ge", "Ge", "Ge", "Ge", "Ge", "Ge", "Ge", "Ge", "Ge", "Ge", "Ge", "Ge", "Ge", "Ge", "Ge", "Ge", "Ge", "Ge", "Ge", "Ge", "Ge", "Ge", "Ge", "Ge", "Rh", "Rh", "Rh", "Rh", "Ge", "Ge", "Ge", "Ge", "Ge", "Ge", "Ge", "Ge", "Ge", "Rh", "Rh", "Rh", "Rh", "Rh", "Rh", "Rh", "Rh", "W", "W", "Rh", "Rh", "Rh", "Rh", "W", "W", "Rh", "Rh", "Rh", "Rh", "Rh", "Rh", "Rh", "Rh", "W", "W", "Rh", "Rh", "Rh", "Rh", "W", "W", "Rh", "Rh", "Rh", "Rh", "Rh", "Rh", "Rh", "Rh", "W", "W"], "cartesian_positions_angstrom": [[-10.762, 4.711, -16.222], [-4.711, 1.878, -16.138], [-1.202, 1.728, -15.958], [-7.126, 4.583, -15.877], [-1.202, 4.708, -15.895], [-7.186, 1.891, -15.827], [-8.97, 0.404, -14.704], [-9.136, 3.25, -14.691], [-3.089, 0.4, -14.615], [-2.915, 3.276, -14.578], [-11.987, 3.199, -14.137], [-5.614, 3.311, -13.955], [-11.949, 0.286, -13.972], [-5.926, 0.551, -13.94], [-7.581, 4.656, -13.189], [-1.694, 1.7, -13.059], [-10.078, 1.695, -13.099], [-3.997, 4.724, -12.79], [-6.81, 2.12, -12.21], [-11.275, 4.413, -12.107], [-1.846, 3.88, -11.786], [-4.099, 1.354, -11.822], [-9.016, 3.414, -11.7], [-11.775, 1.807, -11.379], [-3.196, 5.349, -10.246], [-2.082, 2.057, -10.224], [-0.549, 5.489, -10.166], [-8.173, 5.299, -10.156], [-5.958, 1.071, -10.116], [-9.694, 1.644, -10.065], [-6.026, 2.732, -8.15], [-4.039, 4.294, -8.101], [-0.012, 4.291, -8.043], [-8.012, 4.21, -7.982], [-10.026, 2.854, -7.976], [-2.034, 2.9, -7.934], [-2.007, 1.419, -6.02], [-10.033, 1.419, -6.02], [-6.02, 1.419, -6.02], [0.0, 0.0, -6.02], [-8.027, 0.0, -6.02], [-4.013, 0.0, -6.02], [0.0, 4.257, -4.013], [-8.027, 4.257, -4.013], [-4.013, 4.257, -4.013], [-10.033, 2.838, -4.013], [-6.02, 2.838, -4.013], [-2.007, 2.838, -4.013], [-10.033, 1.419, -2.007], [-6.02, 1.419, -2.007], [-2.007, 1.419, -2.007], [-8.027, 0.0, -2.007], [-4.013, 0.0, -2.007], [0.0, 0.0, -2.007], [-8.027, 4.257, 0.0], [-4.013, 4.257, 0.0], [0.0, 4.257, 0.0], [-6.02, 2.838, 0.0], [-2.007, 2.838, 0.0], [-10.033, 2.838, 0.0], [-6.02, 1.419, 2.007], [-2.007, 1.419, 2.007], [-10.033, 1.419, 2.007], [-4.013, 0.0, 2.007], [0.0, 0.0, 2.007], [-8.027, 0.0, 2.007], [-4.013, 4.257, 4.013], [0.0, 4.257, 4.013], [-8.027, 4.257, 4.013], [-2.007, 2.838, 4.013], [-10.033, 2.838, 4.013], [-6.02, 2.838, 4.013], [-2.007, 1.419, 6.02], [-10.033, 1.419, 6.02], [-6.02, 1.419, 6.02], [0.0, 0.0, 6.02], [-8.027, 0.0, 6.02], [-4.013, 0.0, 6.02], [-5.933, 2.952, 7.855], [-10.118, 2.939, 7.902], [-2.018, 2.8, 8.113], [-8.011, 4.295, 8.04], [-3.938, 4.399, 8.21], [-0.1, 4.413, 8.239], [-6.061, 1.312, 9.717], [-2.242, 1.258, 10.149], [-9.934, 1.252, 9.725], [-4.302, -0.261, 10.53], [-8.159, 2.513, 11.035], [-7.917, 5.442, 10.216], [0.142, 5.712, 10.419], [-6.069, 3.771, 10.634], [-10.003, 4.135, 10.582], [-3.121, 3.412, 11.689], [-11.342, 3.677, 12.671], [-4.971, 0.845, 12.635], [-1.656, 6.432, 12.73], [-11.099, 6.502, 12.56], [-7.571, 3.648, 13.05], [-7.858, 6.345, 12.657], [-3.385, 4.974, 13.629], [-9.536, 5.055, 13.95], [-3.384, 2.239, 13.88], [-9.518, 2.227, 13.79], [-6.172, 5.084, 14.418], [-0.197, 5.1, 14.459], [-6.104, 2.237, 14.438], [-0.287, 2.189, 14.383], [-2.08, 6.418, 15.676], [-8.054, 3.599, 15.741], [-8.04, 6.541, 15.696], [-2.069, 3.715, 15.718], [-4.503, 6.424, 16.016], [-10.553, 3.588, 16.04], [-10.57, 6.533, 15.992], [-4.535, 3.688, 15.951], [-0.372, 5.088, 17.244], [-6.352, 2.258, 17.244], [-0.432, 2.206, 17.198], [-6.408, 5.046, 17.227], [-8.924, 2.252, 17.795], [-2.934, 5.098, 17.817], [-8.969, 5.048, 17.751], [-2.978, 2.203, 17.763], [-10.867, 3.623, 18.89], [-4.836, 6.47, 18.944], [-10.844, 6.52, 18.88], [-4.817, 3.672, 18.948], [-1.329, 3.625, 19.364], [-7.33, 6.474, 19.385], [-1.299, 6.525, 19.352], [-7.305, 3.679, 19.384], [-3.156, 5.122, 20.571], [-9.207, 2.268, 20.521], [-3.206, 2.197, 20.513], [-9.251, 5.043, 20.461], [-11.772, 2.246, 21.037], [-5.722, 5.085, 21.065], [-11.828, 5.067, 21.014], [-5.785, 2.224, 21.072], [-1.55, 3.627, 22.254], [-7.648, 6.436, 22.287]]}, "structure_relaxed_in_r2scan": {"lattice_angstrom": [[0.0, 5.676, 0.0], [-12.04, 0.0, 0.0], [2.521, -0.699, 38.329]], "species": ["Rh", "Rh", "Rh", "Rh", "W", "W", "Rh", "Rh", "Rh", "Rh", "Rh", "Rh", "Rh", "Rh", "Ge", "Ge", "Ge", "Ge", "Ge", "Ge", "Rh", "Rh", "Rh", "Rh", "Ge", "Ge", "Ge", "Ge", "Ge", "Ge", "Ge", "Ge", "Ge", "Ge", "Ge", "Ge", "Ge", "Ge", "Ge", "Ge", "Ge", "Ge", "Ge", "Ge", "Ge", "Ge", "Ge", "Ge", "Ge", "Ge", "Ge", "Ge", "Ge", "Ge", "Ge", "Ge", "Ge", "Ge", "Ge", "Ge", "Ge", "Ge", "Ge", "Ge", "Ge", "Ge", "Ge", "Ge", "Ge", "Ge", "Ge", "Ge", "Ge", "Ge", "Ge", "Ge", "Ge", "Ge", "Ge", "Ge", "Ge", "Ge", "Ge", "Ge", "Ge", "Ge", "Ge", "Rh", "Rh", "Rh", "Rh", "Ge", "Ge", "Ge", "Ge", "Ge", "Ge", "Ge", "Ge", "Ge", "Rh", "Rh", "Rh", "Rh", "Rh", "Rh", "Rh", "Rh", "W", "W", "Rh", "Rh", "Rh", "Rh", "W", "W", "Rh", "Rh", "Rh", "Rh", "Rh", "Rh", "Rh", "Rh", "W", "W", "Rh", "Rh", "Rh", "Rh", "W", "W", "Rh", "Rh", "Rh", "Rh", "Rh", "Rh", "Rh", "Rh", "W", "W"], "cartesian_positions_angstrom": [[-10.746, 4.812, -16.224], [-4.692, 2.017, -16.133], [-1.143, 1.99, -15.963], [-7.095, 4.761, -15.89], [-1.194, 4.797, -15.897], [-7.161, 2.021, -15.839], [-8.95, 0.535, -14.725], [-9.048, 3.412, -14.701], [-3.006, 0.56, -14.65], [-2.887, 3.416, -14.559], [-11.86, 3.407, -14.088], [-5.604, 3.443, -14.02], [-11.817, 0.51, -14.179], [-5.874, 0.687, -13.952], [-7.558, 4.824, -13.215], [-1.612, 1.828, -13.14], [-9.996, 1.857, -13.085], [-3.955, 4.849, -12.828], [-6.737, 2.294, -12.227], [-11.134, 4.758, -12.171], [-1.87, 3.873, -11.792], [-4.162, 1.377, -11.77], [-8.956, 3.554, -11.725], [-11.787, 1.477, -11.462], [-3.231, 5.358, -10.209], [-2.019, 2.008, -10.242], [-0.689, 5.36, -10.107], [-8.226, 5.366, -10.139], [-6.027, 1.132, -10.112], [-9.72, 1.714, -10.126], [-6.018, 2.746, -8.135], [-4.032, 4.278, -8.075], [-0.02, 4.252, -8.007], [-8.002, 4.236, -7.986], [-10.01, 2.849, -7.99], [-2.034, 2.872, -7.947], [-2.007, 1.419, -6.02], [-10.033, 1.419, -6.02], [-6.02, 1.419, -6.02], [0.0, 0.0, -6.02], [-8.027, 0.0, -6.02], [-4.013, 0.0, -6.02], [0.0, 4.257, -4.013], [-8.027, 4.257, -4.013], [-4.013, 4.257, -4.013], [-10.033, 2.838, -4.013], [-6.02, 2.838, -4.013], [-2.007, 2.838, -4.013], [-10.033, 1.419, -2.007], [-6.02, 1.419, -2.007], [-2.007, 1.419, -2.007], [-8.027, 0.0, -2.007], [-4.013, 0.0, -2.007], [0.0, 0.0, -2.007], [-8.027, 4.257, 0.0], [-4.013, 4.257, 0.0], [0.0, 4.257, 0.0], [-6.02, 2.838, 0.0], [-2.007, 2.838, 0.0], [-10.033, 2.838, 0.0], [-6.02, 1.419, 2.007], [-2.007, 1.419, 2.007], [-10.033, 1.419, 2.007], [-4.013, 0.0, 2.007], [0.0, 0.0, 2.007], [-8.027, 0.0, 2.007], [-4.013, 4.257, 4.013], [0.0, 4.257, 4.013], [-8.027, 4.257, 4.013], [-2.007, 2.838, 4.013], [-10.033, 2.838, 4.013], [-6.02, 2.838, 4.013], [-2.007, 1.419, 6.02], [-10.033, 1.419, 6.02], [-6.02, 1.419, 6.02], [0.0, 0.0, 6.02], [-8.027, 0.0, 6.02], [-4.013, 0.0, 6.02], [-5.967, 2.884, 7.954], [-10.076, 3.035, 7.773], [-1.949, 2.731, 8.184], [-8.021, 4.356, 8.077], [-3.908, 4.308, 8.19], [-0.062, 4.402, 8.178], [-6.195, 1.215, 9.857], [-1.905, 0.915, 10.047], [-9.896, 1.477, 9.639], [-4.148, -0.225, 10.356], [-7.906, 2.604, 11.196], [-8.288, 5.465, 10.284], [0.383, 5.658, 10.295], [-6.181, 4.173, 10.442], [-10.09, 3.763, 10.664], [-3.312, 3.994, 11.981], [-11.862, 4.236, 12.482], [-5.537, 1.336, 12.435], [-2.286, 7.14, 12.605], [-11.61, 6.957, 12.404], [-8.133, 4.274, 12.887], [-8.408, 6.754, 12.916], [-3.93, 5.58, 13.721], [-10.232, 5.504, 13.925], [-4.131, 2.742, 13.832], [-10.043, 2.744, 13.759], [-6.649, 5.609, 14.302], [-0.871, 5.575, 14.301], [-6.794, 2.735, 14.334], [-0.716, 2.69, 14.184], [-2.631, 7.035, 15.554], [-8.602, 4.163, 15.626], [-8.623, 6.92, 15.588], [-2.595, 4.057, 15.592], [-5.082, 6.966, 15.943], [-11.135, 4.081, 15.942], [-11.177, 6.983, 15.908], [-5.096, 4.115, 15.896], [-0.953, 5.551, 17.108], [-6.95, 2.695, 17.133], [-0.971, 2.673, 17.14], [-6.964, 5.537, 17.144], [-9.505, 2.719, 17.619], [-3.488, 5.563, 17.619], [-9.522, 5.528, 17.655], [-3.514, 2.71, 17.675], [-11.434, 4.114, 18.766], [-5.385, 6.942, 18.796], [-11.392, 6.967, 18.737], [-5.358, 4.15, 18.784], [-1.888, 4.153, 19.252], [-7.904, 6.967, 19.275], [-1.862, 6.945, 19.221], [-7.86, 4.118, 19.245], [-3.756, 5.585, 20.438], [-9.805, 2.739, 20.352], [-3.744, 2.68, 20.371], [-9.798, 5.512, 20.348], [-12.368, 2.682, 20.886], [-6.315, 5.518, 20.893], [-12.363, 5.582, 20.881], [-6.32, 2.707, 20.901], [-2.092, 4.122, 22.068], [-8.176, 6.932, 22.086]]}}], "notes_on_the_results": {"notes": ["the relaxation of cell 2 stopped before it had settled, so those values aren't a fully relaxed interface's", "at hole barriers under 0.02 eV the Fermi level is inside r²SCAN's own valence band, whose holes may hold the barrier up", "in all of its cells the two crystals have mixed, so the interface isn't abrupt: the barrier there is that of the mixed layer found, and not of the contact's own crystal and face, and the interface energy includes the heat of that reaction, as far as this thin cell and short search let it go", "the search could add or remove atoms at the chemical potentials given, as if from a reservoir, and the interface energy includes what that gained; had the two crystals been their only source, with pure elements left over, the same cells would give 0.15 J/m², or less if those elements reacted in turn"]}, "run_times": ["structure search with the learned potential PET-MAD, 2 runs (142 to 197 atoms): 819 to 1,181 s each on 16 vCPUs (AMD EPYC).", "r²SCAN relaxation in our DFT code (197 atoms): 594 s on 60 vCPUs (AMD EPYC).", "r²SCAN single point in our DFT code (197 atoms): 494 s on 60 vCPUs (AMD EPYC).", "r²SCAN relaxation in our DFT code (142 atoms): 1,440 s on 16 vCPUs (Intel Xeon).", "r²SCAN single point in our DFT code (142 atoms): 323 s on 16 vCPUs (Intel Xeon)."]}